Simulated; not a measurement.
{"formula": "Sr8PtGa2", "space_group": "C2/m", "property": "orbital make-up of the electronic states", "method": {"name": "r²SCAN+rVV10, with Löwdin's projections of the states", "program": "our DFT code", "known_error": "In our tests on 61 crystals, our DFT code and VASP agreed within 0.05 eV on a centre and 1 point on a share nine times in ten, but another choice of orbitals often changes a share by 10 to 60% of itself, and typically moves a centre by 0.1 eV, or by 0.3 for an early metal's d and 0.7 for a metal's p."}, "notes": ["Our DFT code projects the states on free atoms' orbitals, made orthogonal by Löwdin's method, and our own script averages over energy, so counts and shares are approximate.", "The values leave out spin–orbit coupling.", "The remaining notes are on the crystal's structure and ground state.", "r²SCAN+rVV10 can give a metal moments that are too large, or that the real one lacks, and can choose the wrong order."], "caution": "Some of these results are doubtful; see the notes after them.", "structure": {"cell": {"a": 24.832, "b": 4.322, "c": 8.584, "beta": 90.24}, "sites": [["Sr", "4i", 0.1195, 0, 0.5099], ["Sr", "4i", 0.1198, 0, -0.0065], ["Sr", "4i", 0.2556, 0, 0.2512], ["Sr", "4i", 0.4894, 0, 0.7617], ["Pt", "2a", 0, 0, 0], ["Ga", "4i", 0.3434, 0, 0.7452]], "relaxed_in": "r²SCAN+rVV10", "starting_structure": "a calculated one from the Alexandria database"}, "values": {"filled_shells": null, "shares_at_the_fermi_level_percent": null}, "ground_state": {"method": "r²SCAN+rVV10", "program": "our DFT code", "energy_above_hull_meV_per_atom": 66, "magnetic_order": "ferromagnetic", "kind_of_order_is_decided_in_this_method": false}, "notes_on_the_results": {"notes": ["A run for this analysis departs from the ground state's: a moment differs by 0.65 μB. So one of the two isn't converged, or they are in different states. For that reason its figures, which follow, don't count as the crystal's values. Filled states per atom, of the shells that this analysis covers, with their centre, and in brackets their mean energies around the 10% and the 90% mark: Pt 5d, 9.6 electrons at −3.11 eV (−3.31 to −2.91); Ga 4s, 1.8 electrons at −5.77 eV (−6.19 to −3.28); Ga 4p, 3.3 electrons at −1.00 eV (−1.98 to −0.24). Energies are from the Fermi level, and states are counted down to −12 eV, or −17 for Ga 4s and Ga 4p. A shell may have gaps between its marks, and a little weight in a distant band can pull either one far out.", "A run for this analysis departs from the ground state's: a moment differs by 0.65 μB. So one of the two isn't converged, or they are in different states. For that reason its figures, which follow, don't count as the crystal's values. States at the Fermi level, per eV and per atom of each element: Sr 4d 0.419, Pt 5d 0.029, Ga 4s 0.018 and Ga 4p 0.597. So the states there are 57% Sr 4d, 1% Ga 4s, 20% Ga 4p and 21% in other orbitals. The d shell of Sr is wide enough to take in part of its neighbours' states, so its share can be too high. All the states, of both spins, per eV and atom: 0.531 at the Fermi level. Below it they average 0.708 over 0.3 eV and 0.667 over 1.5 eV, and above it 0.829 and 1.009. Averaged over about 0.1 eV, the curve that gives those means has 0.853 at its own Fermi level, so the figures at the Fermi level depend much on how the states are smeared and sampled. Within 1.5 eV of the Fermi level, and averaged over about 0.1 eV, that density is highest (1.27) at the upper end of that range. It is lowest (0.45) at the lower end of that range.", "The remaining notes are on the crystal's structure and ground state.", "The magnetic order is undecided, since the lowest states are too close to rank with confidence."]}, "run_times": {"this_property": ["Our DFT code, r²SCAN+rVV10 single point with density of states, 8 runs (11 atoms, 2,048-point k-mesh for the density of states, spin-polarised): from 8.3 min (256 k-points) to 26 min (1,183 k-points) on 16 vCPUs (AMD EPYC), summing to 2.2 h.", "Of these, the runs added for the analysis of the shells (methods run: r²SCAN+rVV10) used 17 vCPU-hours.", "Of these, the runs added for the analysis of the Fermi level (methods run: r²SCAN+rVV10) used 19 vCPU-hours.", "A calculation may also rest on runs that weren't added for it."]}}